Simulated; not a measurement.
{"formula": "Ti3Nb3B4", "space_group": "Amm2", "property": "electric field gradients and quadrupole couplings", "method": {"name": "r²SCAN", "program": "dft", "known_error": "In our tests on 74 crystals, none a known magnet or with a U, 83 quadrupole couplings lay typically 10% from the measured ones, but small ones can be far off, and in four salts with nearly degenerate d orbitals Fe's Mössbauer splittings were mostly 1.6 to 3 times too large."}, "notes": ["The gradients are for atoms at rest. Vzz is the tensor's principal value of largest size. A coupling is the size of eQVzz/h, for the isotope's tabulated quadrupole moment Q (Stone, IAEA, INDC(NDS)-0833, 2021). A site's number counts its element's sites in the structure's order.", "The gradients are those of the magnetic state, whose order, uneven filling of the orbitals or slight distortion can give a site a gradient or an asymmetry that the structure's symmetry forbids. Where it makes a site's atoms differ, the largest is given. An NQR line leaves out the hyperfine field of that order, which would split it."], "caution": "Some of these results are doubtful; see the notes after them.", "values": {"sites": {"Ti1": {"Vzz_1e21_V_per_m2": -1.48, "asymmetry": 0.94, "isotope": "49Ti", "quadrupole_coupling_size_MHz": 8.82, "highest_NQR_line_MHz": 1.71}, "Ti2": {"Vzz_1e21_V_per_m2": 3.24, "asymmetry": 0.51, "isotope": "49Ti", "quadrupole_coupling_size_MHz": 19.4, "highest_NQR_line_MHz": 4.04}, "Nb1": {"Vzz_1e21_V_per_m2": 6.97, "asymmetry": 0.3, "isotope": "93Nb", "quadrupole_coupling_size_MHz": 53.9, "highest_NQR_line_MHz": 8.93}, "Nb2": {"Vzz_1e21_V_per_m2": 7.61, "asymmetry": 0.43, "isotope": "93Nb", "quadrupole_coupling_size_MHz": 58.9, "highest_NQR_line_MHz": 9.66}, "B1": {"Vzz_1e21_V_per_m2": -0.11, "asymmetry": 0.95, "Vzz_axis": "along b", "isotope": "11B", "quadrupole_coupling_size_MHz": 0.107, "highest_NQR_line_MHz": 0.061}, "B2": {"Vzz_1e21_V_per_m2": 0.08, "asymmetry": 0.29, "Vzz_axis": "along a", "isotope": "11B", "quadrupole_coupling_size_MHz": 0.08, "highest_NQR_line_MHz": 0.041}, "B3": {"Vzz_1e21_V_per_m2": -0.2, "asymmetry": 0.52, "Vzz_axis": "at 25° to its shortest bond (to B)", "isotope": "11B", "quadrupole_coupling_size_MHz": 0.196, "highest_NQR_line_MHz": 0.102}}}, "structure": {"cell": {"a": 3.259, "b": 8.621, "c": 8.65}, "sites": [["Ti", "2a", 0, 0, 0], ["Ti", "4e", 0.5, 0.2506, 0.0731], ["Nb", "2a", 0, 0, 0.6438], ["Nb", "4d", 0, 0.1801, 0.3226], ["B", "2b", 0.5, 0, 0.2163], ["B", "2b", 0.5, 0, 0.428], ["B", "4e", 0.5, 0.1041, 0.8233]], "relaxed_in": "r²SCAN", "starting_structure": "a calculated one from the Alexandria database"}, "ground_state": {"method": "r²SCAN", "program": "dft", "energy_above_hull_meV_per_atom": 25, "magnetic_order": "ferromagnetic", "kind_of_order_is_decided_in_this_method": false}, "notes_on_the_results": {"notes": ["By Löwdin's projections, B1's p orbital along the axis of Vzz holds 0.94 electrons, and the two across it 0.90 each on average; B2's p orbital along the axis of Vzz holds 0.89 electrons, and the two across it 0.90 each on average; B3's p orbital along the axis of Vzz holds 0.91 electrons, and the two across it 0.91 each on average. These counts move charge from anions to cations, so they compare only between sites with like neighbours, and to about 0.03 electron. In our tests an imbalance of under 0.2 electron followed the gradient poorly.", "At Ti1, Ti2, Nb1 and Nb2, a coarser mesh of k-points may change the gradient by up to a quarter, or by 0.04 × 10²¹ V/m² where it is small.", "Where the asymmetry is near 1, Vzz's sign and axis say little.", "The remaining notes are on the crystal's structure and ground state.", "The magnetic order is undecided, since the lowest states are too close to rank with confidence. DFT often gives a metal weak moments that the real one lacks, so this one's may not be real."]}, "run_times": {"this_property": ["r²SCAN single point with electric field gradients, 2 runs (10 atoms, spin-polarised): 81 s (1,584 k-points) and 2.4 min (3,328 k-points) on 16 vCPUs (AMD EPYC).", "r²SCAN single point (10 atoms, 704 k-points, spin-polarised): 64 s on 16 vCPUs (AMD EPYC).", "Together these used 77 vCPU-minutes."]}}